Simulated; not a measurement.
{"formula": "KHo(CO3)2", "space_group": "C2/c", "property": "elastic stiffness", "method": {"name": "r²SCAN, from the stresses under strains of about 1% with the atoms relaxed, at 0 K", "program": "our DFT code", "known_error": "In our tests of r²SCAN on semiconductors and insulators without moments, the bulk modulus was typically 6% from the measured one (167 crystals), and the shear modulus 4%, mostly too high (57)."}, "notes": ["The constants are the independent ones, in Voigt's notation, with x along a and y in the plane of a and b.", "The first three moduli are a polycrystal's, as Hill's means of Reuss's and Voigt's bounds, and they give the sound speeds and the Debye temperature. The hydrostatic bulk modulus is a single crystal's, in the limit of zero pressure. The minimum conductivity is Cahill's estimate of what vibrations alone would carry in the same solid fully disordered, at high temperature, and isn't the crystal's.", "An elastically stable crystal can still have unstable vibrations.", "With 4f held in the core, any softening from those electrons' order or their response to a strain is left out. In our tests on 19 such crystals of trivalent lanthanides, eight of them elements, the bulk modulus was typically 4% from the measured one.", "The remaining notes are on the crystal's structure and ground state.", "Ho is calculated as trivalent, with its 4f electrons held in the core, so their moment and levels are left out. Its PAW file is pslibrary's, regenerated with an added f projector that was set by agreement with VASP.", "The gap in r²SCAN is usually too narrow, but the 4f levels that are left out, above all Pr's and Tb's, can really lie inside a wide gap, and make the real one narrower still."], "caution": "Some of these results are doubtful; see the notes after them.", "structure": {"cell": {"a": 8.352, "b": 9.504, "c": 6.882, "beta": 110.04}, "sites": [["K", "4e", 0, 0.1221, 0.25], ["Ho", "4e", 0, 0.5928, 0.25], ["C", "8f", 0.2304, 0.3747, 0.2533], ["O", "8f", 0.0835, 0.3824, 0.1033], ["O", "8f", 0.1742, 0.2315, 0.7264], ["O", "8f", 0.2329, 0.0221, 0.6193]], "relaxed_in": "r²SCAN", "starting_structure": "a calculated one from the Materials Project"}, "values": {"bulk_modulus_GPa": 65.5, "shear_modulus_GPa": 28.3, "young_modulus_GPa": 74.3, "poisson_ratio": 0.31, "elastically_stable": true, "elastic_constants_GPa": {"C11": 104, "C12": 98.6, "C13": 32.6, "C22": 150, "C23": 15.4, "C33": 86.9, "C44": 15.1, "C55": 28.7, "C66": 73.5, "C15": 6.6, "C25": -7.3, "C35": 5.7, "C46": 4.9}, "density_g_per_cm3": 4.19, "hydrostatic_bulk_modulus_GPa": 60.4, "bulk_modulus_bounds_GPa": [60.4, 70.5], "shear_modulus_bounds_GPa": [20.3, 36.4], "universal_anisotropy_index": 4.2, "bulk_over_shear_modulus": 2.31, "young_moduli_along_x_y_z_GPa": [30.2, 47.7, 72.5], "linear_compressibilities_along_x_y_z_per_TPa": [3.71, 3.14, 9.69], "longitudinal_sound_speed_km_per_s": 4.96, "transverse_sound_speed_km_per_s": 2.6, "mean_sound_speed_km_per_s": 2.91, "debye_temperature_K": 370, "minimum_lattice_thermal_conductivity_W_per_m_K": 1.0}, "ground_state": {"method": "r²SCAN", "program": "our DFT code", "energy_above_hull_meV_per_atom": 0, "magnetic_order_without_4f_moments": "none"}, "notes_on_the_results": {"notes": ["The crystal is so anisotropic that its polycrystal's shear modulus, and what follows from that, is only a rough guide."]}, "run_times": {"this_property": ["Our DFT code, r²SCAN relaxation in a fixed cell for the elastic constants, 9 runs (20 atoms, 84 k-points): from 10 s (1 step) to 29 s (6 steps) on 16 vCPUs (AMD EPYC), summing to 3.1 min."]}}